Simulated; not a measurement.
{"formula": "C2H14Mn2N2O10P2", "space_group": "P1", "property": "band gap", "method": {"name": "HSE06, without phonons or spin–orbit coupling", "program": "dft", "known_error": "We have no test on such salts of divalent manganese, and in our tests on ten ionic halides without moments, to which it gave 4 to 6 eV, HSE06 was 1.1 to 2.6 eV narrower than the measured band gap."}, "notes": ["Excitations within a partly filled d shell can absorb light far below this gap.", "Coordinates of k are in the reciprocal axes of the conventional cell.", "The remaining notes are on the crystal's structure and ground state.", "r²SCAN+U+rVV10 can choose the wrong magnetic order, or give one to a crystal that really has none."], "values": {"band_gap_eV": 5.21, "gap_type": "direct", "valence_top_at": "Γ", "conduction_bottom_at": "Γ", "least_direct_gap_eV": 5.21, "sizes_of_the_largest_moments_within_atomic_spheres_μB": {"Mn": 4.22}}, "structure": {"cell": {"a": 4.886, "b": 5.759, "c": 9.879, "alpha": 77.82, "beta": 87.87, "gamma": 85.13}, "sites": [["N", "1a", 0, 0, 0], ["N", "1a", 0.4366, 0.487, 0.9043], ["H", "1a", 0.06, 0.4513, 0.281], ["H", "1a", 0.1515, 0.0295, 0.0651], ["H", "1a", 0.2885, 0.4648, 0.8372], ["H", "1a", 0.4391, 0.0925, 0.6361], ["H", "1a", 0.4407, 0.3413, 0.9892], ["H", "1a", 0.453, 0.6863, 0.0588], ["H", "1a", 0.4763, 0.8533, 0.8857], ["H", "1a", 0.5528, 0.8353, 0.6187], ["H", "1a", 0.6279, 0.4757, 0.8531], ["H", "1a", 0.8102, 1.0078, 0.0505], ["H", "1a", 0.9563, 0.7199, 0.2761], ["H", "1a", 0.9631, 0.6326, 0.0238], ["H", "1a", 0.9907, 0.1434, 0.9136], ["H", "1a", 0.9896, 0.7927, 0.8489], ["Mn", "1a", 0.0677, 0.9798, 0.4753], ["Mn", "1a", 0.5675, 0.4937, 0.4297], ["C", "1a", 0.0657, 0.7725, 0.9536], ["C", "1a", 0.3742, 0.7113, 0.9543], ["P", "1a", 0.5118, 0.0617, 0.2702], ["P", "1a", 0.9946, 0.4323, 0.634], ["O", "1a", 0.3051, 0.4273, 0.6077], ["O", "1a", 0.3602, 0.2651, 0.3323], ["O", "1a", 0.3764, 0.8314, 0.3441], ["O", "1a", 0.3859, 0.9317, 0.6387], ["O", "1a", 0.4677, 0.1018, 0.1133], ["O", "1a", 0.8192, 0.0399, 0.2979], ["O", "1a", 0.8501, 0.6786, 0.566], ["O", "1a", 0.866, 0.2495, 0.5646], ["O", "1a", 0.8974, 0.5665, 0.2661], ["O", "1a", 0.9373, 0.3821, 0.7911]], "relaxed_in": "r²SCAN+U+rVV10 (U = 1.7 eV on Mn)", "starting_structure": "a measured one from the Crystallography Open Database"}, "ground_state": {"method": "r²SCAN+U+rVV10", "program": "dft", "energy_above_hull_meV_per_atom": 42, "band_gap_eV": 4.03, "magnetic_order": "ferrimagnetic"}, "notes_on_the_results": {"notes": ["Both edges belong to the spin of the positive moments.", "The valence bands are as high at the zone-boundary point k = (0, 0, 0.5), to within 0.01 eV.", "The remaining notes are on the crystal's structure and ground state.", "Its opposed Mn moments are equal, as in an antiferromagnet, and it counts as ferrimagnetic only because no symmetry relates their sites."]}, "run_times": {"this_property": ["HSE06 single point with band energies (32 atoms, 24 k-points, bands at 5 k-points, spin-polarised): 2.0 min on 16 vCPUs (AMD EPYC)."]}}